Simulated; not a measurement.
{"formula": "La2Mn2C3", "space_group": "C2/m", "property": "magnetocrystalline anisotropy and orbital moments", "method": {"name": "r²SCAN with spin–orbit coupling, in the projected form, by second variation, summed by tetrahedra", "program": "dft", "known_error": "On 20 ferromagnetic metals in our tests, given their measured structures and orders, it had the measured easy direction for 16 and the anisotropy constant within a factor of two for 10, but another order can reverse its sign. r²SCAN has no unique form for spins that can tilt. On 60 random magnets with small cells, in the DFT code but with smearing, older PAW data and coarser k-meshes, the spin–orbit part in its multicollinear form, which we trust less, differed from the projected form's by a median of 21%, and had the other sign for 6. In the projected form, second variation came within 10% of self-consistent runs for 56 of the 58 of those that had both."}, "notes": ["In the calculated order, spins are opposed in all of the Mn–Mn pairs at 2.55 Å and in none at 3.53 Å. The real crystal's pattern can be another.", "The anisotropy is for 0 K, and includes the dipolar energy. We haven't tested the orbital moments against measurements.", "An element's sites are numbered as they come in the structure.", "The remaining notes are on the crystal's structure and ground state.", "r²SCAN can give a metal moments that are too large, or that the real one lacks, and can choose the wrong order."], "caution": "The crystal's structure or ground state is in some doubt; see the notes after the results.", "values": {"anisotropy_constant_MJ_per_m3": 0.55, "anisotropy_energy_meV_per_magnetic_atom": 0.17, "easy_axis": "[401]", "direction_is_clear_of_the_k_point_error": true, "orbital_moments_μB": {"spins along [401]": {"Mn": 0.0, "C2": -0.001}, "spins along [0.32 0 1]": {"Mn": 0.005, "C2": -0.002}}}, "structure": {"cell": {"a": 11.596, "b": 3.527, "c": 6.593, "beta": 130.59}, "sites": [["La", "4i", 0.431, 0, 0.1924], ["Mn", "4i", 0.1993, 0, 0.3193], ["C", "2a", 0, 0, 0], ["C", "4i", 0.2062, 0, 0.6313]], "relaxed_in": "r²SCAN", "starting_structure": "a guess, made by putting other elements into a known structure and scaling its cell"}, "ground_state": {"method": "r²SCAN", "program": "dft", "energy_above_hull_meV_per_atom": 91, "magnetic_order": "antiferromagnetic"}, "notes_on_the_results": {"notes": ["Spin–orbit coupling is added to the collinear state by second variation. In r²SCAN the spin moments within atomic spheres are Mn ±1.64, C2 ±0.08 μB.", "The easiest direction is [401]. Spins along [0.32 0 1] cost 0.175 meV per magnetic atom more, and along b, the hardest, 0.177. The barrier between the first two is K = 0.55 MJ/m³, to within about 0.05 from the k-points and how they are summed.", "In meV per magnetic atom, the energy along [0.32 0 1] less that along [401] is made of +0.163 from spin–orbit coupling in second variation with smearing, −0.003 from removing the smearing and +0.015 from the dipolar fields between the atoms (without a sample's shape). Half the change in each element's spin–orbit energy is La +0.011, Mn +0.152, C +0.000. That splits what two elements cause together equally between them, and would add up to the first part if second order were exact.", "Orbital moments are means over a site's atoms, projected on orthogonalised (Löwdin) atomic orbitals, in second variation, and positive where parallel to the atom's spin.", "The dipolar part is summed over the spin density of the run without spin–orbit coupling. It leaves out each atom's field on itself, taking an atom to be all the points that lie nearest to it. With touching spheres as the atoms, it would be +0.018 meV per magnetic atom, in place of +0.015.", "In its projected form, r²SCAN sees the spin density only along the direction that is being tested, so a tilt of the spins away from that direction has no exchange field.", "The finest k-mesh has 12,150 points. The directions' energies are summed on it by tetrahedra, which have no smearing but converge more slowly with the k-mesh. The density, the spin and orbital moments and the elements' shares have a Gaussian smearing of 0.1 eV. The PAW data and the cutoff, of 528 eV, are the defaults of the DFT code.", "The remaining notes are on the crystal's structure and ground state.", "The crystal's relaxation moved far from the starting structure.", "Another structure of this formula, one from Alexandria in space group C2/m too but with its atoms arranged differently, lies 7 meV per atom below the crystal."]}, "run_times": {"this_property": ["r²SCAN single point (7 atoms, 450 k-points, spin-polarised): 67 s on 4 vCPUs (Intel Xeon).", "NumPy and SciPy, dipolar sum over the spin density: 5 s on 4 vCPUs (Intel Xeon).", "r²SCAN single point with force-theorem magnetic anisotropy, continued from the converged state, 2 runs (7 atoms, 450 k-points, spin-polarised): 19 min (3,600-point k-mesh for the non-self-consistent bands) and 62 min (12,150-point k-mesh for the non-self-consistent bands) on 4 vCPUs (Intel Xeon).", "Together these used 5.5 vCPU-hours."]}}